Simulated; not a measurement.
{"formula": "Pd(AsF6)2", "space_group": "P-1", "property": "Bader charges", "method": {"name": "r²SCAN+rVV10, with Bader's analysis of the density", "program": "our DFT code", "known_error": "In our tests on over 100 crystals, our DFT code's and VASP's mean charges of an element differed by 0.01 e in the median, and by about 0.3 e at most, in perchlorates, where our DFT code's match a calculation with all the electrons."}, "notes": ["A Bader charge is not an oxidation state: in a salt it's usually smaller, and in an alloy it also counts how the atoms share the space.", "Our own script averages the atoms' charges, and gives any maximum of the density on a bond between two like atoms of a non-metal or metalloid to those atoms.", "The remaining notes are on the crystal's structure and ground state.", "Without a U, the gap in r²SCAN+rVV10 of a compound with moments on an open d shell can be several times too narrow.", "r²SCAN+rVV10 can choose the wrong magnetic order, or give one to a crystal that really has none."], "values": {"mean_charges_e": {"Pd": 1.43, "As": 3.25, "F": -0.66}, "mean_basin_volumes_Å3": {"Pd": 14.4, "As": 5.1, "F": 13.2}}, "structure": {"cell": {"a": 4.863, "b": 5.332, "c": 8.385, "alpha": 105.23, "beta": 90.36, "gamma": 117.65}, "sites": [["Pd", "1a", 0, 0, 0], ["As", "2i", 0.2461, 0.487, 0.7352], ["F", "2i", -0.0205, 0.2812, 0.8583], ["F", "2i", 0.0201, 0.732, 0.4386], ["F", "2i", 0.0624, 0.716, 0.7803], ["F", "2i", 0.4203, 0.2711, 0.721], ["F", "2i", 0.4872, 0.2767, 0.357], ["F", "2i", 0.5082, 0.2775, 0.0643]], "relaxed_in": "r²SCAN+rVV10", "starting_structure": "a calculated one from the Materials Cloud three-dimensional crystals database, as copied in the data set Massive Atomic Diversity"}, "ground_state": {"method": "r²SCAN+rVV10", "program": "our DFT code", "energy_above_hull_meV_per_atom": 0, "magnetic_order": "antiferromagnetic"}, "run_times": {"this_property": ["Our DFT code, r²SCAN+rVV10 single point with Bader charges (30 atoms, 128 k-points, spin-polarised): 42 s on 16 vCPUs (AMD EPYC)."]}}